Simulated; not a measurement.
{"formula": "NiRhZnSn", "space_group": "F-43m", "property": "optical response and colour of a metal", "method": {"name": "r²SCAN", "program": "dft", "known_error": "In our tests on 21 metals, its reflectance near 633 nm missed the measured one by 4 percentage points in the median, but by 19 to 28 in copper, TiN and AuAl₂, and in an earlier test by 38 in VN."}, "notes": ["The spectrum is that of independent particles, without local fields or spin–orbit coupling. The free electrons' damping isn't calculated, but taken as 0.1 eV. The transitions between bands are smeared by 0.1 eV, and their lifetimes, which would smooth peaks and dips, are left out.", "A reflectance is a flat surface's at normal incidence, and the colour is that of its mirror reflection in daylight. They and ε are means over polarisations. The film is free-standing and has that mean ε, and the sunlight is AM1.5G. The sphere is far smaller than the wavelength, and a value for a range is a mean over photon energy.", "The lowest plasmon is taken as the first energy at which ε₁ rises through zero with an ε₂ under 2, or under 5 if that zero is sharp. The strongest peak of energy loss can lie far higher. Over 8 eV ε₁ often grazes zero, so the plasmon can be many eV wide, and another zero could have counted. Its energy hasn't been tested against measurement."], "values": {"unscreened_plasma_energy_of_free_electrons_eV": 6.29, "lowest_plasmon_eV": 13.14, "interband_onset_eV": null, "reflectance_percent": {"450 nm": 40, "550 nm": 42, "633 nm": 47, "650 nm": 48}, "permittivity_at_633_nm": {"ε1": -1.5, "ε2": 11}, "interband_ε2": {"0.5 eV": 23, "0.75 eV": 8.1, "1 eV": 7.5, "1.25 eV": 8.6, "1.5 eV": 10, "2 eV": 10, "3 eV": 9.6, "5 eV": 9.6}, "plasmonic_quality_−ε1/ε2_at_633_nm": 0.14, "colour_CIELAB": {"L*": 71, "a*": 4, "b*": 3, "C*": 5}, "sunlight_absorbed_by_an_opaque_piece_percent": 42, "daylight_through_a_10_nm_film_percent": 40, "absorption_of_a_small_sphere_in_water_um2_per_um3": {"400 to 700 nm": 22, "700 to 1350 nm": 9.1}, "mean_interband_ε2_from_800_to_2500_nm": 9.6}, "structure": {"cell": {"a": 6.121}, "sites": [["Ni", "4a", 0, 0, 0], ["Rh", "4b", 0.5, 0.5, 0.5], ["Zn", "4c", 0.25, 0.25, 0.25], ["Sn", "4d", 0.75, 0.75, 0.75]], "relaxed_in": "r²SCAN", "starting_structure": "a calculated one from the Open Quantum Materials Database"}, "ground_state": {"method": "r²SCAN", "program": "dft", "energy_above_hull_meV_per_atom": 95, "magnetic_order": "none"}, "notes_on_the_results": {"notes": ["The mean ε₁ first rises through zero at 2.21 eV, but with an ε₂ of 10 that is too damped to count as a plasmon. The lowest zero that is sharp, or has little loss, is the plasmon at 13.14 eV.", "Up to 8 eV, the mean ε₂ of the transitions between bands has local peaks of 12 at 1.7 eV, 12 at 4.5 eV and 14 at 6.6 eV. It is already over 1 at 0.3 eV, the lowest energy that is looked at, so no onset is given. A clear window, in which it stays under 1 just above the plasmon, is looked for only where the plasmon lies under 5 eV.", "Between 0.5 and 5 eV, a small sphere of it in water absorbs with its most prominent peak at 3.44 eV, where its cross-section for each volume is 35 μm² per μm³ and ε is 1.4 + 7.1i. The sphere's plasmon needs ε₁ near −3.5 and a small ε₂."]}, "run_times": {"this_property": ["r²SCAN single point with independent-particle optics (4 atoms, 1,024 k-points, 61 bands, k·p interpolation between the k-points): 31 s on 4 vCPUs (Intel Xeon)."]}}